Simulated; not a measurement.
{"formula": "BaMg(CO3)2", "space_group": "R-3m", "property": "Bader charges", "method": {"name": "r²SCAN, with Bader's analysis of the density", "program": "our DFT code", "known_error": "In our tests on over 100 crystals, our DFT code's and VASP's mean charges of an element differed by 0.01 e in the median, and by about 0.3 e at most, in perchlorates, where our DFT code's match a calculation with all the electrons."}, "notes": ["A Bader charge is not an oxidation state: in a salt it's usually smaller, and in an alloy it also counts how the atoms share the space.", "Our own script averages the atoms' charges, and gives any maximum of the density on a bond between two like atoms of a non-metal or metalloid to those atoms.", "The remaining notes are on the crystal's structure and ground state.", "The gap in r²SCAN is typically 20 to 30% too narrow, by our tests."], "values": {"mean_charges_e": {"Ba": 1.69, "Mg": 1.79, "C": 2.38, "O": -1.37}, "mean_basin_volumes_Å3": {"Ba": 23.9, "Mg": 4.6, "C": 3.3, "O": 14.4}}, "structure": {"cell": {"a": 5.035, "c": 16.57}, "sites": [["Ba", "3a", 0, 0, 0], ["Mg", "3b", 0, 0, 0.5], ["C", "6c", 0, 0, 0.2404], ["O", "18h", 0.147, 0.853, 0.2426]], "relaxed_in": "r²SCAN", "starting_structure": "a calculated one from the Materials Project"}, "ground_state": {"method": "r²SCAN", "program": "our DFT code", "energy_above_hull_meV_per_atom": 2, "magnetic_order": "none"}, "run_times": {"this_property": ["Our DFT code, r²SCAN single point with Bader charges (10 atoms, 320 k-points): 12 s on 4 vCPUs (Intel Xeon)."]}}